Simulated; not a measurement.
{"formula": "Al3.75Fe0.25C3", "space_group": "R-3m", "property": "random alloy", "of": {"alloy": "(Al1-xFex)4C3", "x": 0.062}, "method": {"name": "r²SCAN on a special quasirandom cell of 56 atoms, at 0 K and without the entropy of mixing", "program": "The DFT code, and icet 4.0 for the arrangement", "known_error": "We have no test on such alloys, and in our tests on eight alloys of two metals, the mixing energy missed the measured or fitted one by 17 meV per atom on average, and by 48 in Cu–Au."}, "notes": ["In our tests two codes' mixing energies differed by up to 1.3 meV per atom, which here would be 0.04 eV in the interaction parameter.", "In our tests on metals, r²SCAN made strong magnets' moments 14% too large on average, and gave moments to many that have no magnetic order, which can also shift a mixing energy.", "The cell holds only 2 Fe atoms, so it is a rough stand-in for a random alloy.", "The distances are means over each shared site's 4 nearest atoms.", "Fe could take 2 kinds of site, and which it prefers wasn't sought.", "r²SCAN puts the magnetic metals Cr, Fe and Co too low in energy beside many of their compounds, so one that has been made can seem unstable, most of all where that element is among its competing phases. In our tests, the formation energies of CoSb, Co₂P, Zr₂Co, HfCo₂, FeGe, FeSi and Cr₃Si lay about 0.1 to 0.2 eV per atom above measured ones, but those of Pt's alloys with Cr or Fe (CrPt₃, FePt, FePt₃ and Fe₃Pt) lay about as far below."], "caution": "Some of these results are doubtful; see the notes after them.", "structure": {"cell": {"a": 3.341, "c": 24.939}, "sites": [[{"Al": 0.938, "Fe": 0.062}, "6c", 0, 0, 0.13], [{"Al": 0.938, "Fe": 0.062}, "6c", 0, 0, 0.294], ["C", "3a", 0, 0, 0], ["C", "6c", 0, 0, 0.2167]], "relaxed_in": "r²SCAN", "starting_structure": "one between the relaxed Al4C3 and Fe4C3, both begun in the structure of Al4C3, which is a measured one from the Crystallography Open Database"}, "values": {"mixing_energy_meV_per_atom": 39.9, "interaction_parameter_eV_per_shared_site": 1.191, "formation_energy_eV_per_atom": -0.139, "net_spin_moment_μB_per_atom": null, "mean_sizes_of_spin_moments_in_atomic_spheres_μB": {"Fe": 3.12}, "density_g_per_cm3": 3.12, "volume_Å3_per_atom": 11.48, "volume_above_vegards_law_percent": 1.2, "mean_nearest_neighbour_distances_Å": {"Al–C": 2.06, "Fe–C": 2.08}}, "ground_state": {"method": "r²SCAN", "program": "dft", "energy_above_hull_meV_per_atom": 73}, "notes_on_the_results": {"notes": ["Those differ slightly, which adds to the error of any difference between the runs, and can by itself fail a check.", "The cell has no gap in r²SCAN, so HSE06 wasn't run.", "Among measured and predicted phases the hull is of Al4C3 (R-3m), Fe2Al (P-3m1) and C, and lies 33 meV per atom below the end members in this structure, from which the mixing energy is taken.", "The mixing energy takes the end members on the cell's own k-points, and would be 39.9 meV per atom with them on their usual meshes. In our tests on small cells of metals, the k-points left errors of up to 4 meV per atom in the mixing energy.", "The cell's spins were started in the antiferromagnetic order that was found for Fe4C3. No other start was tried, so a lower state may exist, and a real alloy's spins may be disordered. The mixing energy is taken from each end member's own lowest state, which for Al4C3 has no moments.", "The cell's net moment of 0.16 μB per atom doesn't count as a value, since it depends on how this one arrangement shares the atoms between the two directions of spin.", "The structure is the supercell's average, in Al4C3's symmetry, and the atoms lie up to 0.09 Å from its sites. A learned potential took the relaxation's first steps, and DFT finished it.", "The formation energy is relative to fcc Al, ferromagnetic bcc Fe and graphite."]}, "run_times": {"this_property": ["r²SCAN single point, 2 runs (7 atoms): 3 s (121 k-points, spin-polarised) and 3 s (578 k-points) on 4 vCPUs (AMD EPYC).", "r²SCAN relaxation (7 atoms, 121 k-points, 5 steps): 3 s on 4 vCPUs (AMD EPYC).", "r²SCAN single point with band energies, 2 runs (7 atoms, 121 k-points): 3 s (bands at 95 k-points) and 9 s (bands at 22 k-points) on 4 vCPUs.", "The learned potential PET-OMat, first guess at the structure, which DFT may not use (7 atoms): 8 s on 4 vCPUs (AMD EPYC).", "r²SCAN single point, 31 runs: from 6 s to 43 s (both of those: 7 atoms, 578 k-points, spin-polarised, light settings) on 4 vCPUs, summing to 9.6 min.", "r²SCAN single point, 15 runs: from 10 s (14 atoms, 392 k-points, spin-polarised, light settings) to 10 min (56 atoms, 192 k-points, spin-polarised) on 16 vCPUs (Intel Xeon), summing to 15 min.", "r²SCAN relaxation, 10 runs (spin-polarised): from 13 s (7 atoms, 722 k-points, 7 steps) to 6.1 min (56 atoms, 72 k-points, 6 steps) on 16 vCPUs, summing to 10 min.", "r²SCAN relaxation, 2 runs (7 atoms, spin-polarised): 11 s (338 k-points, 2 steps) and 28 s (169 k-points, 12 steps) on 4 vCPUs (Intel Xeon).", "r²SCAN single point, 2 runs (7 atoms, 578 k-points, spin-polarised, light settings): 61 s to 5.3 min each on 4 vCPUs (Intel Xeon).", "r²SCAN relaxation (7 atoms, 675 k-points, spin-polarised, 4 steps): 64 s on 16 vCPUs (Intel Xeon).", "r²SCAN single point with band energies (14 atoms, 968 k-points, bands at 165 k-points, spin-polarised): 37 s on 16 vCPUs (AMD EPYC).", "The learned potential PET-OMat, relaxations of the shaken end members, with the choice of their supercell (56 atoms): 15 s on 4 vCPUs (Intel Xeon).", "icet and the learned potential PET-OMat, search for a special quasirandom structure, and its relaxation to start DFT from (56 atoms): 17 s on 4 vCPUs (Intel Xeon).", "Together these used 8.4 vCPU-hours.", "Its runs, timed or not, include those on its pure end members."]}}